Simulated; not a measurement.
{"material": "P2₁/c Co₂Al₉(101) on Fd-3m Bi₂Ru₂O₇(111)", "family": "joints between two conductors", "design": {"substrate": "Bi2Ru2O7", "film": "Co2Al9", "fit": 1}, "method": "One abrupt interface between two stoichiometric slabs in vacuum, at 0 K, with the film strained to the substrate. Indices are on the axes of each space group's standard setting. Each crystal was relaxed beforehand in r²SCAN+rVV10 in VASP. The learned potential PET-MAD ranked its faces and endings, and with D3 chose the arrangement, and but for magnetic metals and some other magnets set the film's thinning and inner displacements and each slab's far face, which DFT holds as they are. r²SCAN+rVV10 in our DFT code (PAW, 480 eV, dipole correction) relaxed up to 6 Å on each side of the interface, and the same atoms of each slab alone, for up to three pairs of endings. The values are those of the pair with the highest work of separation less the cost of its two cuts, which is the potential's less what the bare slabs gain in DFT.", "check_against_measurements": {"summary": "The works were compared with published values for 30 pairs. The 6 pairs of solid elements, whose values rest on estimated surface energies, were 0.27 J/m² off (root mean square), but the 24 of a metal on a carbide, nitride or boride, mostly measured as liquid drops and then raised by 28% (the median by which the solid metals' calculated surface energies exceed their liquids' measured surface tensions), were 1.3 J/m² too high on average, and their differences hardly beat predicting none (1.15 against 1.26 J/m²). The work functions of 41 faces, nearly all of elements, were 0.31 eV off, and 0.11 eV too low on average. Works between other compounds, and the distance, are unchecked. About a fifth of the library was added after this comparison: most of its magnets, ordered alloys and semimetals, every crystal of over 24 atoms, and those with Pr, Nd or a noble gas.", "properties": {"work of separation": {"bar": "missed, with an error in a change of 1.18 J/m², against a bar of 0.45 and 1.44 for predicting no change", "least_change_taken_as_resolved": "1.45 J/m²"}, "contact potential": {"bar": "missed, with an error in a change of 0.41 eV, against a bar of 0.30 and 0.82 for predicting no change", "least_change_taken_as_resolved": "0.45 eV"}}}, "warnings": ["Nothing tests how far the two crystals would react in time, or whether this interface could be grown. Other faces, endings or oxygen contents can give very different values."], "caution": "Some of these results are doubtful; see the notes after them.", "substrate": {"formula": "Bi2Ru2O7", "space_group": "Fd-3m", "lattice_lengths_A": [10.266, 10.266, 10.266], "face": "(111)", "cells_in_the_ending": 1, "outer_planes_before_relaxing": "O₄, Bi₃Ru at 1.0 Å, O₄ at 2.0 Å", "on_the_relaxed_bare_face": "each element's outermost atom lies at a depth of 0.0 Å for Bi, 0.2 Å for O and 1.2 Å for Ru", "bare_work_function_eV": 5.27}, "film": {"formula": "Co2Al9", "space_group": "P2_1/c", "lattice_lengths_A": [6.127, 6.216, 8.448], "face": "(101)", "cells_in_the_ending": 1, "outer_planes_before_relaxing": "CoAl, Al₂ at 0.4 Å, Al₂ at 0.7 Å, Al₂ at 1.1 Å", "on_the_relaxed_bare_face": "each element's outermost atom lies at a depth of 0.0 Å for Co and 0.1 Å for Al", "note": "The lattice lengths are the unstrained crystal's, and the bare levels the strained film's.", "bare_work_function_eV": 4.22}, "fit": "2 cells of Co₂Al₉(101) on 3 of Bi₂Ru₂O₇(111), with [11-1] along [1-21], in 136.9 Å² and 242 atoms; the film is strained by +1.1% and +0.1% in the plane and −0.4% along its normal", "values": {"work_of_separation_J_per_m2": 3.03, "shortest_distance_across_A": 1.76, "contact_potential_eV": -1.06}, "standard_errors": {}, "definitions": {"work_of_separation_J_per_m2": "The energy to part the interface into two relaxed slabs, with the film still strained.", "shortest_distance_across_A": "The shortest distance between an atom of the substrate and one of the film.", "contact_potential_eV": "The film's work function less the substrate's, on the bare faces that join."}, "search": ["the learned potential PET-MAD, with D3's dispersion, relaxed 96 placings of 6 pairs of endings, and has a work of separation of 3.20 J/m² for this one", "Bi₂Ru₂O₇ ends, before relaxing and in one cell of its face, in O₄, Bi₃Ru at 1.0 Å, O₄ at 2.0 Å", "Co₂Al₉ ends, before relaxing and in one cell of its face, in CoAl, Al₂ at 0.4 Å, Al₂ at 0.7 Å, Al₂ at 1.1 Å"], "other_endings": ["in the same DFT with Co₂Al₉ ending in Al, CoAl at 0.5 Å, Al₂ at 0.8 Å, Al₂ at 1.2 Å, which ranks 0.31 J/m² behind: contact potential −1.03 eV and work of separation 2.70 J/m², with a bare work function of 4.25 eV for Co₂Al₉ and Al–O nearest across (its joined cell's furthest atom, of O, moved 1.24 Å; less sure, for a rearranged joined cell, a rearranged bare slab and the start of a reaction or of mixing)", "in the same DFT with Co₂Al₉ ending in Co, Al at 0.5 Å, CoAl at 1.0 Å, Al₂ at 1.3 Å, which ranks 0.46 J/m² behind: contact potential −1.06 eV and work of separation 2.69 J/m², with a bare work function of 4.21 eV for Co₂Al₉ and Al–O nearest across (its joined cell's furthest atom, of O, moved 1.32 Å; less sure, for a rearranged joined cell, a rearranged bare slab and the start of a reaction or of mixing)"], "bonding": "shortest distance across 1.76 Å (Al–O, the film's atom first); contacts within 1.17 times their covalent radii and 0.7 Å of both atoms' shortest: Al–O 13.1 per nm² at 1.76–1.89 Å, Co–O 2.2 per nm² at 1.98–2.08 Å, Co–Bi 0.7 per nm² at 2.55 Å, Al–Bi 0.7 per nm² at 2.90 Å", "structure": {"cell_A": [[0.0, 12.573, 0.0], [-10.889, -6.287, 0.0], [0.0, 0.0, 36.0]], "symbols": "O O O Bi Ru Ru Ru O O O O O O O Bi Bi Bi Ru O O O O O O O Bi Ru Ru Ru O O O O O O O Bi Bi Bi Ru O O O O O O O Bi Ru Ru Ru O O O O O O O Bi Bi Bi Ru O O O O O O O Bi Ru Ru Ru O O O O O O O Bi Bi Bi Ru O O O O O O O Bi Ru Ru Ru O O O O O O O Bi Bi Bi Ru O O O O O O O Bi Ru Ru Ru O O O O O O O Bi Bi Bi Ru O O O O Al Co Al Al Al Al Al Al Al Al Co Al Co Al Al Al Al Al Al Al Al Co Al Co Al Al Al Al Al Al Al Al Co Al Co Al Al Al Al Al Al Al Al Co Al Co Al Al Al Al Al Al Al Al Co Al Co Al Al Al Al Al Al Al Al Co Al Co Al Al Al Al Al Al Al Al Co Al Co Al Al Al Al Al Al Al Al Co Al Co Al Al Al Al Al Al Al Al Co Al Co Al Al Al Al Al Al Al Al Co", "substrate_atoms": 132, "positions_from_the_learned_potential_A": [[-7.18, 2.6, 6.58], [-8.59, 5.05, 6.56], [-5.76, 5.06, 6.54], [-3.86, 6.18, 6.58], [-5.44, 3.17, 7.0], [-8.95, 3.22, 6.94], [-7.24, 6.28, 7.0], [-3.59, 3.84, 6.99], [-2.1, 1.26, 7.0], [-4.96, 1.33, 7.46], [-5.72, 3.34, 8.9], [-7.24, 5.95, 8.9], [-8.75, 3.33, 8.85], [-3.64, 6.28, 8.66], [-1.7, 1.07, 9.98], [-5.42, 1.06, 9.72], [-3.58, 4.29, 9.99], [-7.25, 4.2, 9.83], [-3.6, 2.12, 10.47], [-8.75, 5.01, 10.87], [-7.29, 2.48, 10.86], [-5.75, 5.06, 10.87], [-3.62, 4.57, 12.31], [-1.43, 0.82, 12.35], [-5.73, 0.9, 12.38], [-3.73, 2.1, 12.79], [-9.06, 5.25, 12.79], [-5.43, 5.28, 12.8], [-7.26, 2.05, 12.81], [-7.25, 5.88, 13.05], [-5.75, 3.32, 13.34], [-8.73, 3.33, 13.33], [-9.58, 5.33, 14.69], [-7.38, 1.67, 14.75], [-4.89, 5.42, 14.7], [-3.72, 2.32, 15.07], [-5.51, 3.44, 15.57], [-1.8, 3.35, 15.66], [-7.4, 6.32, 16.67], [-7.14, 0.06, 15.8], [-5.5, 3.21, 18.52], [-1.11, 0.72, 17.43], [-3.77, 4.54, 16.88], [-5.56, 1.11, 16.68], [-10.81, -3.69, 6.58], [-1.34, 5.05, 6.56], [-9.39, -1.23, 6.54], [-7.49, -0.1, 6.58], [-9.07, -3.12, 7.0], [-1.69, 3.22, 6.94], [-10.87, -0.01, 7.0], [-7.22, -2.44, 6.99], [-5.73, 7.54, 7.0], [-8.59, -4.96, 7.46], [-9.35, -2.95, 8.9], [-10.87, -0.34, 8.9], [-1.49, 3.33, 8.85], [-7.27, -0.01, 8.66], [-5.33, 7.36, 9.98], [-9.05, 7.35, 9.72], [-7.21, -1.99, 9.99], [-10.88, -2.09, 9.83], [-7.23, -4.17, 10.47], [-1.49, 5.01, 10.87], [-0.03, 2.48, 10.86], [-9.38, -1.23, 10.87], [-7.24, -1.62, 12.3], [-5.13, 7.18, 12.32], [-9.4, -5.4, 12.38], [-7.39, 8.11, 12.82], [-1.8, 5.26, 12.84], [-9.02, -1.04, 12.83], [-0.02, 2.09, 12.85], [-10.85, -0.44, 13.4], [-9.4, -2.95, 13.41], [-1.46, 3.37, 13.39], [-2.05, 5.48, 14.92], [-0.05, 1.72, 14.88], [-8.71, -0.83, 14.88], [-7.48, 7.87, 15.05], [-9.14, -3.28, 15.62], [-5.43, 9.26, 15.38], [-10.69, 0.03, 15.55], [-10.88, 6.2, 15.84], [-10.77, -1.83, 16.74], [-5.02, 7.22, 17.12], [-6.8, -1.61, 17.09], [-9.46, -5.44, 16.89], [-3.56, 8.88, 6.58], [-4.96, -1.23, 6.56], [-2.13, -1.23, 6.54], [-0.23, -0.1, 6.58], [-1.81, 9.46, 7.0], [-5.32, -3.06, 6.94], [-3.61, -0.01, 7.0], [-10.85, 3.84, 6.99], [-9.36, 1.26, 7.0], [-1.33, 7.62, 7.46], [-2.1, 9.62, 8.9], [-3.61, -0.34, 8.9], [-5.12, 9.61, 8.85], [-0.02, -0.01, 8.66], [-8.96, 1.07, 9.98], [-1.79, 7.35, 9.72], [-10.84, 4.29, 9.99], [-3.62, -2.09, 9.83], [-10.86, 2.12, 10.47], [-5.12, -1.27, 10.87], [-3.66, 8.77, 10.86], [-2.12, 11.35, 10.87], [-0.0, 10.8, 12.33], [-8.69, 0.82, 12.3], [-2.15, 7.12, 12.45], [-0.16, 8.55, 12.87], [-5.44, -1.0, 12.78], [-1.83, -1.05, 12.85], [-3.59, 8.38, 12.81], [-3.62, -0.31, 13.36], [-2.13, 9.62, 13.17], [-5.0, -2.87, 13.27], [-5.7, -0.77, 14.75], [-3.67, 8.04, 14.83], [-1.59, 11.57, 14.92], [-10.81, 2.5, 15.17], [-1.84, 9.72, 16.25], [-8.91, 3.4, 15.54], [-3.77, -0.04, 15.65], [-3.62, 6.32, 15.87], [-4.13, -2.14, 16.77], [-8.51, 0.61, 17.42], [-10.36, 4.52, 17.19], [-2.47, 7.21, 17.48], [-10.82, -4.64, 29.46], [-9.14, 6.43, 28.88], [-1.06, 6.91, 28.83], [-6.81, 6.48, 28.56], [-0.19, 4.09, 28.52], [-2.73, 4.82, 28.25], [-8.5, -3.94, 28.22], [-2.16, 1.88, 27.91], [-9.19, 4.14, 28.14], [-0.31, 12.25, 27.73], [-5.01, 5.29, 27.62], [-4.49, 3.08, 27.15], [-9.49, -2.3, 26.71], [-8.73, 6.43, 26.57], [-10.83, -4.29, 26.3], [-1.32, 7.49, 26.2], [-0.45, 10.06, 25.96], [-0.93, 4.58, 25.89], [-3.62, 5.1, 25.62], [-2.21, -0.42, 25.58], [-2.7, 2.36, 25.28], [-10.73, 6.08, 25.24], [-9.01, 4.54, 24.73], [-1.82, 6.16, 24.28], [-9.84, -2.68, 24.25], [-10.32, 0.08, 23.96], [-9.0, 7.15, 23.91], [-0.75, 1.39, 23.64], [-1.2, 8.45, 23.56], [-0.33, 11.0, 23.27], [-1.67, 3.96, 23.25], [-3.81, 5.82, 22.91], [-3.03, 1.99, 22.92], [-2.58, -0.31, 22.46], [-7.56, 6.85, 21.95], [-1.34, 6.24, 21.84], [-8.97, 4.91, 21.61], [-10.31, -2.19, 21.6], [-3.91, 3.62, 21.41], [-9.82, -5.15, 21.21], [-1.61, 1.71, 21.05], [-5.66, 5.69, 20.89], [-0.75, 11.59, 20.59], [-3.33, 5.77, 20.39], [-1.61, 4.28, 19.98], [-10.8, -3.57, 19.75], [-7.75, 6.48, 19.55], [-8.4, -3.36, 19.26], [-1.4, 6.87, 18.92], [-9.74, 4.31, 18.87], [-10.38, -1.62, 18.49], [-4.0, 4.27, 18.59], [-10.39, -5.43, 18.42], [-1.92, 2.03, 18.43], [-1.13, 11.41, 18.21], [-5.38, -1.5, 29.46], [-3.7, 9.58, 28.88], [-6.51, 3.77, 28.83], [-1.36, 9.63, 28.56], [-5.64, 0.94, 28.52], [-8.18, 1.67, 28.25], [-3.06, -0.8, 28.22], [-7.6, -1.26, 27.91], [-3.74, 7.28, 28.14], [-5.75, 9.1, 27.73], [-10.46, 2.15, 27.62], [-9.93, -0.06, 27.15], [-4.04, 0.84, 26.71], [-3.28, 9.57, 26.57], [-5.38, -1.14, 26.3], [-6.76, 4.34, 26.2], [-5.9, 6.92, 25.96], [-6.38, 1.43, 25.89], [-9.06, 1.96, 25.62], [-7.66, -3.56, 25.58], [-8.15, -0.78, 25.28], [-5.29, 9.22, 25.24], [-3.56, 7.69, 24.73], [-7.26, 3.01, 24.28], [-4.39, 0.46, 24.25], [-4.88, 3.23, 23.96], [-3.56, 10.29, 23.91], [-6.19, -1.75, 23.64], [-6.64, 5.31, 23.56], [-5.73, 7.88, 23.21], [-7.1, 0.81, 23.26], [-9.29, 2.59, 22.93], [-8.49, -1.16, 22.89], [-8.01, -3.46, 22.42], [-2.12, 10.01, 21.93], [-6.78, 3.16, 21.94], [-3.43, 8.06, 21.31], [-4.8, 1.04, 21.57], [-9.51, 0.39, 21.34], [-4.43, -2.0, 21.22], [-7.15, -1.5, 20.95], [-0.33, 8.75, 20.84], [-6.14, 8.47, 20.52], [-8.83, 2.69, 20.44], [-7.11, 1.12, 20.4], [-5.47, -0.36, 19.77], [-2.33, 9.73, 19.43], [-3.14, -0.22, 19.43], [-7.0, 3.85, 19.37], [-3.98, 7.4, 18.59], [-5.13, 1.42, 18.35], [-9.6, 1.22, 18.72], [-5.34, -2.16, 18.17], [-7.55, -0.63, 18.36], [-6.39, 8.04, 18.24]], "relaxed_positions_A": [[-7.18, 2.6, 6.58], [-8.59, 5.05, 6.56], [-5.76, 5.06, 6.54], [-3.86, 6.18, 6.58], [-5.44, 3.17, 7.0], [-8.95, 3.22, 6.94], [-7.24, 6.28, 7.0], [-3.59, 3.84, 6.99], [-2.1, 1.26, 7.0], [-4.96, 1.33, 7.46], [-5.72, 3.34, 8.9], [-7.24, 5.95, 8.9], [-8.75, 3.33, 8.85], [-3.64, 6.28, 8.66], [-1.7, 1.07, 9.98], [-5.42, 1.06, 9.72], [-3.58, 4.29, 9.99], [-7.25, 4.2, 9.83], [-3.6, 2.12, 10.47], [-8.75, 5.01, 10.87], [-7.29, 2.48, 10.86], [-5.75, 5.06, 10.87], [-3.61, 4.58, 12.28], [-1.43, 0.84, 12.33], [-5.73, 0.9, 12.38], [-3.66, 2.11, 12.8], [-9.06, 5.25, 12.79], [-5.43, 5.28, 12.8], [-7.25, 2.05, 12.81], [-7.24, 5.9, 13.04], [-5.74, 3.33, 13.32], [-8.73, 3.33, 13.33], [-9.54, 5.33, 14.69], [-7.36, 1.67, 14.74], [-4.85, 5.39, 14.66], [-3.73, 2.28, 15.06], [-5.53, 3.42, 15.54], [-1.86, 3.36, 15.74], [-7.39, 6.3, 16.69], [-7.14, 0.07, 15.81], [-5.51, 3.21, 18.5], [-1.05, 0.67, 17.49], [-3.73, 4.51, 16.83], [-5.54, 1.11, 16.67], [-10.81, -3.69, 6.58], [-1.34, 5.05, 6.56], [-9.39, -1.23, 6.54], [-7.49, -0.1, 6.58], [-9.07, -3.12, 7.0], [-1.69, 3.22, 6.94], [-10.87, -0.01, 7.0], [-7.22, -2.44, 6.99], [-5.73, 7.54, 7.0], [-8.59, -4.96, 7.46], [-9.35, -2.95, 8.9], [-10.87, -0.34, 8.9], [-1.49, 3.33, 8.85], [-7.27, -0.01, 8.66], [-5.33, 7.36, 9.98], [-9.05, 7.35, 9.72], [-7.21, -1.99, 9.99], [-10.88, -2.09, 9.83], [-7.23, -4.17, 10.47], [-1.49, 5.01, 10.87], [-0.03, 2.48, 10.86], [-9.38, -1.23, 10.87], [-7.22, -1.6, 12.29], [-5.09, 7.18, 12.32], [-9.4, -5.4, 12.39], [-7.38, 8.12, 12.83], [-1.8, 5.25, 12.84], [-9.01, -1.04, 12.84], [-0.01, 2.1, 12.84], [-10.85, -0.47, 13.41], [-9.36, -2.97, 13.41], [-1.49, 3.35, 13.38], [-2.06, 5.47, 14.92], [-0.03, 1.7, 14.85], [-8.71, -0.8, 14.88], [-7.53, 7.84, 15.07], [-9.16, -3.34, 15.63], [-5.44, 9.3, 15.35], [-10.71, 0.01, 15.56], [-10.88, 6.18, 15.83], [-10.83, -1.82, 16.77], [-5.11, 7.34, 17.07], [-6.81, -1.61, 17.1], [-9.46, -5.45, 16.88], [-3.56, 8.88, 6.58], [-4.96, -1.23, 6.56], [-2.13, -1.23, 6.54], [-0.23, -0.1, 6.58], [-1.81, 9.46, 7.0], [-5.32, -3.06, 6.94], [-3.61, -0.01, 7.0], [-10.85, 3.84, 6.99], [-9.36, 1.26, 7.0], [-1.33, 7.62, 7.46], [-2.1, 9.62, 8.9], [-3.61, -0.34, 8.9], [-5.12, 9.61, 8.85], [-0.02, -0.01, 8.66], [-8.96, 1.07, 9.98], [-1.79, 7.35, 9.72], [-10.84, 4.29, 9.99], [-3.62, -2.09, 9.83], [-10.86, 2.12, 10.47], [-5.12, -1.27, 10.87], [-3.66, 8.77, 10.86], [-2.12, 11.35, 10.87], [0.01, 10.81, 12.32], [-8.68, 0.82, 12.31], [-2.15, 7.11, 12.44], [-0.14, 8.53, 12.87], [-5.42, -0.97, 12.77], [-1.82, -1.05, 12.84], [-3.57, 8.39, 12.79], [-3.6, -0.29, 13.35], [-2.08, 9.6, 13.18], [-4.94, -2.83, 13.26], [-5.69, -0.76, 14.75], [-3.66, 8.08, 14.83], [-1.55, 11.57, 14.87], [-10.84, 2.52, 15.17], [-1.87, 9.69, 16.16], [-8.93, 3.39, 15.56], [-3.76, -0.02, 15.66], [-3.64, 6.34, 15.86], [-4.17, -2.17, 16.79], [-8.58, 0.56, 17.44], [-10.38, 4.54, 17.19], [-2.53, 7.28, 17.48], [-10.88, -4.66, 29.51], [-9.2, 6.41, 28.92], [-1.12, 6.89, 28.87], [-6.87, 6.46, 28.61], [-0.25, 4.07, 28.56], [-2.79, 4.8, 28.29], [-8.56, -3.96, 28.27], [-2.21, 1.86, 27.96], [-9.24, 4.12, 28.18], [-0.36, 12.23, 27.77], [-5.07, 5.27, 27.66], [-4.55, 3.06, 27.2], [-9.54, -2.32, 26.75], [-8.78, 6.41, 26.62], [-10.88, -4.31, 26.34], [-1.38, 7.47, 26.24], [-0.51, 10.04, 26.01], [-0.99, 4.56, 25.94], [-3.67, 5.08, 25.66], [-2.27, -0.44, 25.63], [-2.76, 2.34, 25.32], [-10.79, 6.06, 25.28], [-9.06, 4.52, 24.78], [-1.87, 6.14, 24.32], [-9.89, -2.7, 24.29], [-10.38, 0.06, 24.01], [-9.06, 7.13, 23.95], [-0.8, 1.37, 23.68], [-1.25, 8.43, 23.61], [-0.38, 11.0, 23.29], [-1.72, 3.95, 23.29], [-3.84, 5.82, 22.93], [-3.09, 1.97, 22.96], [-2.64, -0.32, 22.47], [-7.61, 6.84, 21.98], [-1.39, 6.23, 21.86], [-9.02, 4.88, 21.6], [-10.36, -2.18, 21.63], [-3.94, 3.62, 21.44], [-9.88, -5.18, 21.21], [-1.66, 1.72, 21.08], [-5.7, 5.68, 20.91], [-0.8, 11.57, 20.6], [-3.37, 5.77, 20.36], [-1.64, 4.27, 20.03], [-10.83, -3.57, 19.79], [-7.78, 6.48, 19.56], [-8.46, -3.34, 19.35], [-1.5, 6.89, 18.94], [-9.81, 4.29, 18.89], [-10.4, -1.65, 18.51], [-4.04, 4.33, 18.56], [-10.35, -5.41, 18.44], [-1.91, 1.98, 18.44], [-1.2, 11.37, 18.24], [-5.44, -1.52, 29.51], [-3.76, 9.56, 28.92], [-6.56, 3.75, 28.87], [-1.42, 9.61, 28.61], [-5.69, 0.92, 28.56], [-8.23, 1.65, 28.29], [-3.11, -0.82, 28.27], [-7.66, -1.28, 27.96], [-3.8, 7.26, 28.18], [-5.81, 9.08, 27.77], [-10.51, 2.13, 27.66], [-9.99, -0.08, 27.2], [-4.1, 0.82, 26.75], [-3.34, 9.55, 26.62], [-5.44, -1.16, 26.34], [-6.82, 4.32, 26.24], [-5.95, 6.9, 26.01], [-6.43, 1.41, 25.94], [-9.12, 1.94, 25.66], [-7.71, -3.58, 25.63], [-8.2, -0.8, 25.32], [-5.35, 9.2, 25.28], [-3.62, 7.67, 24.78], [-7.32, 2.99, 24.32], [-4.45, 0.44, 24.29], [-4.93, 3.21, 24.01], [-3.62, 10.27, 23.95], [-6.25, -1.77, 23.68], [-6.7, 5.29, 23.61], [-5.78, 7.87, 23.24], [-7.17, 0.8, 23.28], [-9.33, 2.58, 22.95], [-8.54, -1.19, 22.95], [-8.06, -3.46, 22.41], [-2.17, 10.0, 21.97], [-6.82, 3.16, 21.95], [-3.45, 8.04, 21.28], [-4.86, 1.02, 21.62], [-9.5, 0.39, 21.37], [-4.47, -2.02, 21.21], [-7.16, -1.47, 21.01], [-0.34, 8.75, 20.88], [-6.18, 8.47, 20.52], [-8.84, 2.69, 20.44], [-7.13, 1.14, 20.34], [-5.49, -0.35, 19.8], [-2.32, 9.71, 19.43], [-3.18, -0.25, 19.44], [-7.02, 3.84, 19.35], [-4.07, 7.41, 18.56], [-5.13, 1.41, 18.36], [-9.67, 1.21, 18.73], [-5.35, -2.1, 18.19], [-7.64, -0.7, 18.38], [-6.49, 8.07, 18.27]], "largest_force_eV_per_A": 0.085}, "notes_on_the_results": {"warnings": ["The joined cell has rearranged, moving an atom of O in Bi₂Ru₂O₇ by 2.8 Å, and another search could end elsewhere.", "The crystals have begun to react or mix, and the values include that. These atoms have lost at least half of their shortest bonds to their own crystal, and are bonded to the other: 1 Bi of Bi₂Ru₂O₇ (from O to Co) and 1 O of Bi₂Ru₂O₇ (from Bi to Al).", "Alone, the slab of Bi₂Ru₂O₇ has rearranged, moving an atom of Bi by 1.5 Å. Its bare levels are that slab's, and the work is measured against it.", "In the joined cell, through much of the slab of Bi₂Ru₂O₇, some distances between neighbours have changed by about 0.3 Å beyond any strain, so it may no longer have the structure that is named."]}, "run_times": ["structure search with the learned potential PET-MAD and D3 (242 atoms): 1,466 s on 16 vCPUs (AMD EPYC).", "r²SCAN+rVV10 relaxation of a slab in our DFT code, 7 runs (110 to 242 atoms): 140 to 1,012 s each on 16 vCPUs (AMD EPYC, Intel Xeon).", "r²SCAN+rVV10 single point of a slab in our DFT code, 3 runs (242 atoms): 355 to 608 s each on 60 vCPUs (AMD EPYC, Intel Xeon).", "r²SCAN+rVV10 single point of a slab in our DFT code, 4 runs (110 to 132 atoms): 118 to 261 s each on 16 vCPUs (AMD EPYC, Intel Xeon)."]}